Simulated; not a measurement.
{"series": "On chlorinated monoclinic HfO₂(-111), with 9.2 Cl per nm², one Hf atom takes one acac after another", "what_changes": "their number", "about": "These values are gathered from the members' own records, and the series may have further members that aren't given here. A pair of members is compared in the methods that have both. The methods disagree on it if two put it in opposite orders, each by more than any stated margin, and it's otherwise too close to tell if one is within that margin. Signs are counted likewise. A percentage is null where the mean size is within the margin. Agreement between methods doesn't show that they're right.", "quantities": [{"quantity": "the energy to take up the last ligand from its acid, in eV", "methods_and_checks": ["A model of a step in thermal atomic layer etching. Materials and reagents are varied systematically, so this pair needn't be a known or workable etch. Each value is the energy of its equation's right side less the left, so a large positive one is a very unfavourable step. What isn't in square brackets is a gas. Each gas is the one written molecule, though some would condense or form dimers, as those of Al and Ga do strongly. Plane-wave PAW DFT, with no zero-point terms. Learned potentials proposed the structures, r²SCAN+rVV10 converged them, and any other method is a single point on those. RPBE has no dispersion term, so can put a state that dispersion binds, as it does a large adsorbed molecule, far too high. This sort missed our check against the temperatures at which chlorosilanes and TiCl₄ begin to etch fluoride powders, which tests only an order. Over 17 cases, the energy of an atom's whole removal from one flat face in r²SCAN+rVV10 put 28 of 38 like pairs (74%) in the measured order, where the mark was 75% and chance gives 50%. Those cases rest on seven slabs, and no other ligand or sort of surface was tested. With two or more ligands on the atom, one search alone can miss a far lower form. "], "members": [{"member": "1", "note": "[surface] + Hacac → [Hf with 1 acac] + HCl. It starts from a rebuilt surface, 0.76 eV below the prepared one in r²SCAN+rVV10, in which the Hf atom has already come out onto the surface, 3.2 Å from its site, and has 5 Cl and 1 O as neighbours. Some O and Cl have also changed sites. acac is acetylacetonate. Its own record lists a doubt.", "r²SCAN+rVV10": -0.49, "HSE06-D3(BJ)": -0.41, "rev-vdW-DF2": -0.38, "ωB97M-V": -0.64}, {"member": "2", "note": "[Hf with 1 acac] + Hacac → [Hf with 2 acac] + HCl. It starts from a rebuilt surface, 0.76 eV below the prepared one in r²SCAN+rVV10, in which the Hf atom has already come out onto the surface, 3.2 Å from its site, and has 5 Cl and 1 O as neighbours. Some O and Cl have also changed sites. With 2 acac, 1 of the surface's own O has changed site. That state's energy includes this, on which the methods can differ much. With 2 acac, the Hf atom has moved 2.2 Å from its place in the rebuilt surface. acac is acetylacetonate. Its own record lists a doubt.", "r²SCAN+rVV10": -0.21, "HSE06-D3(BJ)": -0.23, "rev-vdW-DF2": -0.1, "RPBE": 1.0, "ωB97M-V": -0.35}, {"member": "3", "note": "[Hf with 2 acac] + Hacac → [Hf with 3 acac] + HCl. It starts from a rebuilt surface, 0.76 eV below the prepared one in r²SCAN+rVV10, in which the Hf atom has already come out onto the surface, 3.2 Å from its site, and has 5 Cl and 1 O as neighbours. Some O and Cl have also changed sites. With 2 acac, 1 of the surface's own O has changed site. That state's energy includes this, on which the methods can differ much. With 2 acac, the Hf atom has moved 2.2 Å from its place in the rebuilt surface. With 3 acac, 1 of the surface's own O has changed site. That state's energy includes this, on which the methods can differ much. With 3 acac, the Hf atom has moved 2.1 Å from its place in the rebuilt surface. acac is acetylacetonate. Its own record lists a doubt.", "r²SCAN+rVV10": -0.09, "HSE06-D3(BJ)": 0.07}, {"member": "4", "note": "[Hf with 3 acac] + Hacac → [Hf with 4 acac] + HCl. It starts from a rebuilt surface, 0.76 eV below the prepared one in r²SCAN+rVV10, in which the Hf atom has already come out onto the surface, 3.2 Å from its site, and has 5 Cl and 1 O as neighbours. Some O and Cl have also changed sites. With 3 acac, 1 of the surface's own O has changed site. That state's energy includes this, on which the methods can differ much. With 3 acac, the Hf atom has moved 2.1 Å from its place in the rebuilt surface. With 4 acac, 1 of the surface's own O has changed site. That state's energy includes this, on which the methods can differ much. With 4 acac, the Hf atom has moved 3.3 Å from its place in the rebuilt surface, and is already partly removed. acac is acetylacetonate. Its own record lists a doubt.", "r²SCAN+rVV10": 0.38, "HSE06-D3(BJ)": 0.46, "rev-vdW-DF2": 0.09, "ωB97M-V": 0.48}]}, {"quantity": "the energy for the atom to leave with its ligands, in eV", "methods_and_checks": ["A model of a step in thermal atomic layer etching. Materials and reagents are varied systematically, so this pair needn't be a known or workable etch. Each value is the energy of its equation's right side less the left, so a large positive one is a very unfavourable step. What isn't in square brackets is a gas. Each gas is the one written molecule, though some would condense or form dimers, as those of Al and Ga do strongly. Plane-wave PAW DFT, with no zero-point terms. Learned potentials proposed the structures, r²SCAN+rVV10 converged them, and any other method is a single point on those. RPBE has no dispersion term, so can put a state that dispersion binds, as it does a large adsorbed molecule, far too high. This sort missed our check against the temperatures at which chlorosilanes and TiCl₄ begin to etch fluoride powders, which tests only an order. Over 17 cases, the energy of an atom's whole removal from one flat face in r²SCAN+rVV10 put 28 of 38 like pairs (74%) in the measured order, where the mark was 75% and chance gives 50%. Those cases rest on seven slabs, and no other ligand or sort of surface was tested. With two or more ligands on the atom, one search alone can miss a far lower form. "], "members": [{"member": "1", "note": "[Hf with 1 acac] → [vacancy] + HfCl₃(acac). It starts from a rebuilt surface, 0.76 eV below the prepared one in r²SCAN+rVV10, in which the Hf atom has already come out onto the surface, 3.2 Å from its site, and has 5 Cl and 1 O as neighbours. Some O and Cl have also changed sites. Around the vacancy, 1 of the surface's own O has changed site. That state's energy includes this, on which the methods can differ much. Its own record lists a doubt.", "r²SCAN+rVV10": 2.32, "HSE06-D3(BJ)": 2.54, "rev-vdW-DF2": 1.88, "ωB97M-V": 2.61}, {"member": "2", "note": "[Hf with 2 acac] → [vacancy] + HfCl₂(acac)₂. It starts from a rebuilt surface, 0.76 eV below the prepared one in r²SCAN+rVV10, in which the Hf atom has already come out onto the surface, 3.2 Å from its site, and has 5 Cl and 1 O as neighbours. Some O and Cl have also changed sites. With 2 acac, 1 of the surface's own O has changed site. That state's energy includes this, on which the methods can differ much. With 2 acac, the Hf atom has moved 2.2 Å from its place in the rebuilt surface. Around the vacancy, 1 of the surface's own O has changed site. That state's energy includes this, on which the methods can differ much. Its own record lists a doubt.", "r²SCAN+rVV10": 1.98, "HSE06-D3(BJ)": 2.32, "rev-vdW-DF2": 1.52, "RPBE": -1.36, "ωB97M-V": 2.32}, {"member": "3", "note": "[Hf with 3 acac] → [vacancy] + HfCl(acac)₃. It starts from a rebuilt surface, 0.76 eV below the prepared one in r²SCAN+rVV10, in which the Hf atom has already come out onto the surface, 3.2 Å from its site, and has 5 Cl and 1 O as neighbours. Some O and Cl have also changed sites. With 3 acac, 1 of the surface's own O has changed site. That state's energy includes this, on which the methods can differ much. With 3 acac, the Hf atom has moved 2.1 Å from its place in the rebuilt surface. Around the vacancy, 1 of the surface's own O has changed site. That state's energy includes this, on which the methods can differ much. Its own record lists a doubt.", "r²SCAN+rVV10": 2.16, "HSE06-D3(BJ)": 2.43, "rev-vdW-DF2": 1.55, "ωB97M-V": 2.53}, {"member": "4", "note": "[Hf with 4 acac] → [vacancy] + Hf(acac)₄. It starts from a rebuilt surface, 0.76 eV below the prepared one in r²SCAN+rVV10, in which the Hf atom has already come out onto the surface, 3.2 Å from its site, and has 5 Cl and 1 O as neighbours. Some O and Cl have also changed sites. With 4 acac, 1 of the surface's own O has changed site. That state's energy includes this, on which the methods can differ much. With 4 acac, the Hf atom has moved 3.3 Å from its place in the rebuilt surface, and is already partly removed. Around the vacancy, 1 of the surface's own O has changed site. That state's energy includes this, on which the methods can differ much. Its own record lists a doubt.", "r²SCAN+rVV10": 1.88, "HSE06-D3(BJ)": 2.2, "rev-vdW-DF2": 1.62, "ωB97M-V": 2.04}]}, {"quantity": "the energy of the whole removal from this site, in eV", "methods_and_checks": ["A model of a step in thermal atomic layer etching. Materials and reagents are varied systematically, so this pair needn't be a known or workable etch. Each value is the energy of its equation's right side less the left, so a large positive one is a very unfavourable step. What isn't in square brackets is a gas. Each gas is the one written molecule, though some would condense or form dimers, as those of Al and Ga do strongly. Plane-wave PAW DFT, with no zero-point terms. Learned potentials proposed the structures, r²SCAN+rVV10 converged them, and any other method is a single point on those. RPBE has no dispersion term, so can put a state that dispersion binds, as it does a large adsorbed molecule, far too high. This sort missed our check against the temperatures at which chlorosilanes and TiCl₄ begin to etch fluoride powders, which tests only an order. Over 17 cases, the energy of an atom's whole removal from one flat face in r²SCAN+rVV10 put 28 of 38 like pairs (74%) in the measured order, where the mark was 75% and chance gives 50%. Those cases rest on seven slabs, and no other ligand or sort of surface was tested. With two or more ligands on the atom, one search alone can miss a far lower form. "], "members": [{"member": "1", "note": "[surface] + Hacac → [vacancy] + HfCl₃(acac) + HCl. It starts from a rebuilt surface, 0.76 eV below the prepared one in r²SCAN+rVV10, in which the Hf atom has already come out onto the surface, 3.2 Å from its site, and has 5 Cl and 1 O as neighbours. Some O and Cl have also changed sites. Around the vacancy, 1 of the surface's own O has changed site. That state's energy includes this, on which the methods can differ much. Its own record lists a doubt.", "r²SCAN+rVV10": 1.83, "HSE06-D3(BJ)": 2.13, "rev-vdW-DF2": 1.5, "RPBE": -0.08, "ωB97M-V": 1.97}, {"member": "2", "note": "[surface] + 2 Hacac → [vacancy] + HfCl₂(acac)₂ + 2 HCl. It starts from a rebuilt surface, 0.76 eV below the prepared one in r²SCAN+rVV10, in which the Hf atom has already come out onto the surface, 3.2 Å from its site, and has 5 Cl and 1 O as neighbours. Some O and Cl have also changed sites. Around the vacancy, 1 of the surface's own O has changed site. That state's energy includes this, on which the methods can differ much. Its own record lists a doubt.", "r²SCAN+rVV10": 1.28, "HSE06-D3(BJ)": 1.68, "rev-vdW-DF2": 1.05, "ωB97M-V": 1.33}, {"member": "3", "note": "[surface] + 3 Hacac → [vacancy] + HfCl(acac)₃ + 3 HCl. It starts from a rebuilt surface, 0.76 eV below the prepared one in r²SCAN+rVV10, in which the Hf atom has already come out onto the surface, 3.2 Å from its site, and has 5 Cl and 1 O as neighbours. Some O and Cl have also changed sites. Around the vacancy, 1 of the surface's own O has changed site. That state's energy includes this, on which the methods can differ much. Its own record lists a doubt.", "r²SCAN+rVV10": 1.37, "HSE06-D3(BJ)": 1.86, "rev-vdW-DF2": 1.2, "ωB97M-V": 1.32}, {"member": "4", "note": "[surface] + 4 Hacac → [vacancy] + Hf(acac)₄ + 4 HCl. It starts from a rebuilt surface, 0.76 eV below the prepared one in r²SCAN+rVV10, in which the Hf atom has already come out onto the surface, 3.2 Å from its site, and has 5 Cl and 1 O as neighbours. Some O and Cl have also changed sites. Around the vacancy, 1 of the surface's own O has changed site. That state's energy includes this, on which the methods can differ much. Its own record lists a doubt.", "r²SCAN+rVV10": 1.47, "HSE06-D3(BJ)": 2.09, "rev-vdW-DF2": 1.36, "RPBE": 1.01, "ωB97M-V": 1.31}]}]}